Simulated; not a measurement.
{"formula": "YPdSi", "space_group": "Pmmn", "property": "electric field gradients and quadrupole couplings", "method": {"name": "r²SCAN", "program": "our DFT code", "known_error": "In our tests on 74 crystals, 83 quadrupole couplings of various elements lay typically 10% from the measured ones, and within 25% four times in five, though small ones can be far off."}, "notes": ["The gradients are for atoms at rest. Vzz is the tensor's principal value of largest size. A coupling is the size of eQVzz/h, for the isotope's tabulated quadrupole moment Q (Stone, IAEA, INDC(NDS)-0833, 2021). A site's number counts its element's sites in the structure's order."], "caution": "Some of these results are doubtful; see the notes after them.", "structure": {"origin_choice": 2, "cell": {"a": 4.322, "b": 13.996, "c": 7.437}, "sites": [["Y", "2a", 0.25, 0.25, 0.1995], ["Y", "2b", 0.25, 0.75, 0.2081], ["Y", "4e", 0.25, 0.002, 0.2891], ["Pd", "4e", 0.25, 0.1419, 0.5762], ["Pd", "4e", 0.25, 0.5947, 0.9186], ["Si", "4e", 0.25, 0.1036, 0.9077], ["Si", "4e", 0.25, 0.6576, 0.5904]], "relaxed_in": "r²SCAN", "starting_structure": "a calculated one from the Materials Project"}, "values": {"sites": {"Y1": {"Vzz_1e21_V_per_m2": 1.3, "asymmetry": 0.69}, "Y2": {"Vzz_1e21_V_per_m2": 2.11, "asymmetry": 0.88}, "Y3": {"Vzz_1e21_V_per_m2": 2.43, "asymmetry": 0.06}, "Pd1": {"Vzz_1e21_V_per_m2": 17.0, "asymmetry": 0.12, "Vzz_axis": "at 88° to its shortest bond (to Si)", "isotope": "105Pd", "quadrupole_coupling_size_MHz": 271, "highest_NQR_line_MHz": 81.1}, "Pd2": {"Vzz_1e21_V_per_m2": 6.07, "asymmetry": 0.57, "Vzz_axis": "towards a neighbouring Si", "isotope": "105Pd", "quadrupole_coupling_size_MHz": 96.9, "highest_NQR_line_MHz": 27.5}, "Si1": {"Vzz_1e21_V_per_m2": 2.17, "asymmetry": 0.23}, "Si2": {"Vzz_1e21_V_per_m2": 3.33, "asymmetry": 0.28}}}, "ground_state": {"method": "r²SCAN", "program": "our DFT code", "energy_above_hull_meV_per_atom": 0, "magnetic_order": "none"}, "notes_on_the_results": {"notes": ["By Löwdin's projections, Pd1's d orbitals hold 9.27 electrons, and dxy + dx²−y² − (dxz + dyz)/2 − dz² is −0.08, with z along the axis of Vzz; Pd2's d orbitals hold 9.25 electrons, and dxy + dx²−y² − (dxz + dyz)/2 − dz² is −0.04, with z along the axis of Vzz. These counts move charge from anions to cations, so they compare only between sites with like neighbours, and to about 0.03 electron. A positive imbalance makes Vzz more positive, but uneven p orbitals, which aren't counted, often outweigh it.", "The gradient at Pd1 and Pd2 is what is left of large parts that cancel. In our repeats of gradients over 0.3 × 10²¹ V/m² that passed our other checks, our DFT code's and VASP's sizes differed by over a quarter at 3 of 36 sites of Pd and 12 of 55 of Pt.", "At Y1, Y2, Y3, Si1 and Si2, a coarser mesh of k-points may change the gradient by up to a quarter, or by 0.04 × 10²¹ V/m² where it is small.", "Where the asymmetry is near 1, Vzz's sign and axis say little."]}, "run_times": {"this_property": ["Our DFT code, r²SCAN single point with electric field gradients, 2 runs (24 atoms): 17 s (216 k-points) and 27 s (448 k-points) on 16 vCPUs (AMD EPYC).", "Our DFT code, r²SCAN single point (24 atoms, 216 k-points): 32 s on 16 vCPUs (AMD EPYC).", "Together these used 20 vCPU-minutes."]}}